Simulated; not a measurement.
{"title": "A matched pair for the selective deposition of Ru: Ru(cymene)(chd), with Hacac as the inhibitor, on Ru(0001) and on SiOCH", "precursor": "Ru(cymene)(chd) [(1,3-cyclohexadiene)(p-cymene)ruthenium]", "inhibitor": "Hacac [acetylacetone (enol)]", "co-reactant": "H₂ [hydrogen]", "series": ["Selective deposition: each precursor, after Hacac [acetylacetone (enol)], on two surfaces. The first is bare Ru(0001), and the second is methylated amorphous SiO₂ (a model of SiOCH), with 2.8 Si–CH₃ and 1.4 OH per nm²", "Selective deposition: Ru(cymene)(chd) [(1,3-cyclohexadiene)(p-cymene)ruthenium], after each inhibitor, on two surfaces. The first is bare Ru(0001), and the second is methylated amorphous SiO₂ (a model of SiOCH), with 2.8 Si–CH₃ and 1.4 OH per nm²"], "method": "Plane-wave PAW DFT, on periodic slabs. Learned potentials quenched any glass and proposed the poses and paths, and r²SCAN+rVV10 refined the lowest, so it gives the structures, bond lengths and charges. The other functionals' energies are single points on those structures, with hybrids only where the slab has a gap. A lower pose or path may exist, and only a few sorts of first reaction were searched. On a layer those were up to three sorts at what is left of the surface, and one attack on the inhibitor.", "known_errors": "Such calculations failed our test of whether they predict a measured selectivity. A kinetic rule, which we fixed beforehand, turned their energies into a call of growth on one surface, on the other, or with no selectivity. It was right for 22 of 50 published cases (44%), where always saying “no selectivity” is right for 25. Of the 25 selective cases it got 6 and had 3 backwards, and it called 9 of the other 25 selective. Where all the functionals agreed it was right for 19 of 38. On 24 further cases it got 11, as does that same guess. This tests the slabs, the energies and that rule together, and says nothing of any one energy's accuracy. The simpler comparisons of rates that are given here weren't tested themselves, and neither they nor the methods' agreement should be read as a forecast of whether or where a film grows. Each surface is one small, ideal patch, which is taken to stay as it is. A rate is that of the most reactive site that was found, however scarce, so a face with few such sites can seem as reactive as one with many. Steps, grain boundaries, dirt, later reactions, the precursor's decomposition in the gas and the growth of nuclei are left out, so a ratio of first steps' rates isn't a film's selectivity. This method's transition states missed our check against measurements: r²SCAN+rVV10 put 18 of 19, mostly of small molecules on silicon and metals, lower against the gas than experiments do, and was off by 0.38 eV on average (76% of their mean size, or 3.7 decades in a rate at 250 °C), and rev-vdW-DF2 by 0.30 eV (59%). A second check judged r²SCAN+rVV10's mean errors by pass marks that we fixed beforehand. Its measurements are mostly of small molecules, and its desorptions mostly of weakly bound ones, near 200 K. The 55 free-energy barriers to desorption from metals were 22% off, mostly too high, which passes, but is no better than guessing one value for all (rev-vdW-DF2 was 30% off, mostly too low, and misses). Without Au and Ag r²SCAN+rVV10's error is 32%, which would miss. The 31 on bare oxides and graphite were 18% off, which passes (rev-vdW-DF2 was 29% off, and misses). The 20 prefactors of desorption were 1.5 decades off, mostly too high, which only just passes, but is no better than guessing one value for all. The 16 free-energy barriers to a first reaction on metals were 26% off, mostly too low, which misses (rev-vdW-DF2 was 26% off, mostly too low, and misses). The 14 free-energy barriers to a layer's decomposition on metals were 51% off, mostly too high, which misses, and is no better than guessing one value for all (rev-vdW-DF2 was 50% off, and misses). The worst was four times too high, in a perfect layer that left its fragments no free site, and 3 more layers gave no value. The 10 chances that a precursor reacts at a collision were 4.2 decades off, too high in 8, which misses, and is no better than guessing one value for all (rev-vdW-DF2 was 4.0 decades off, too high in 8, and misses). About half of those references are our estimates from the dose that saturates a face, whereas the calculation is for its best site. The 12 chances that H₂ or CH₄ reacts at a collision with a metal were 1.6 decades off, too high in 12, which passes (rev-vdW-DF2 was 1.0 decades off, too high in 10, and passes). The 43 full layers' densities were 27% off, which misses. On metals the outcome was right for 42 of 43 molecules that react on heating, and 18 of 27 that leave whole, which misses. Another 5 of its slowest cases hadn't ended. No rate was checked for a precursor of Mo, Ru or Hf, on a native oxide, or for any precursor on a layer. The SiOCH slab may not be in its lowest form. ", "definitions": "Energies are electronic ones, in eV, with no zero-point term. A binding energy, a top and a reaction energy count from the surface and the molecule apart, and are negative where they lie lower. A reaction's top is its highest saddle, or what stands in for one, and its products may lie higher still. Its barrier is that top above the whole molecule's bound state, as it's given. No barrier was searched between that state and the gas or a path's start, so the desorption barrier is taken as the binding's size. A reaction's values are those of the site where its path was followed, and its product may lie lower at another. A table of the fastest reaction's rates takes each method's own fastest at each temperature. But on a layer each reaction's way in from the gas was followed too, and gives the top where it's the harder step. A layer's loss counts from the intact layer, with any co-reactant apart. It's that of one of the better-held molecules, so a weaker one may go sooner, and the last ones later. A method that has no value for it is given r²SCAN+rVV10's in the fates. Those and the uptakes are a freshly dosed layer's, before any co-reactant. A star marks what is bound to the surface, and ·H a molecule or ligand that has taken up a hydrogen.", "rates": {"about": "Rates are by transition-state theory, from each named method's energies on r²SCAN+rVV10's structures, with a value for each temperature. The spread is the range of the methods' logarithms. rev-vdW-DF2 and optB88-vdW are close kin, so their agreement shows little. Gases are ideal, with their translation, rigid rotation, symmetry number and spin. Calculated vibrations are r²SCAN+rVV10's harmonic ones, of the whole molecule and of the surface's light atoms that it engages. A small imaginary one counts as real, and any under 50 cm⁻¹ is raised to that. Estimated vibrations come from a rule of ours, which turns a gas's rigid motions into soft vibrations and is fitted to calculated ones, so their prefactors are only typical ones. On 919 calculated states, most of them outside that fit, it misses the free energy's thermal part by 12% on average (about 13-fold in a rate at 280 °C), and by far more with bulky ligands, so it's shifted to match a like calculated state where there is one. For a bulky precursor that is bonded or reacting on an insulator's layer, that shift instead comes from fits of ours to how tightly its structure is held, made on about 4,000 calculated states. With each face left out in turn, they miss those states' thermal part by 5% on average (about threefold in a rate at 250 °C). They're less sure in the most crowded states, and at a top that is no saddle. On a conductor's layer the same fits are used, and are less sure, since they were made on insulators. They're corrected there by half of their mean miss on the clean face, for that precursor or else for others. Every site is taken to cover 0.2 nm², to match the calculated one, to ignore its neighbours and to trap each molecule that strikes it while it's empty. Desorption follows from that by detailed balance. “At once” marks a constant over kT/h, about 10¹³ s⁻¹, where this theory fails and no spread is given. A reaction's rate is how fast an unreacted site is converted for good, if that were its only reaction. A product can fall back until its by-product leaves, or until a further step uses it up, which is assumed to take a second. Only the time that a site spends unreacted is counted, so a rate can exceed that step's. A layer's group that leaves as a molecule counts as lost only once it's in the gas. An H atom that splits off an arriving molecule on a metal is assumed not to return. The rate includes the wait for a molecule, so it can't exceed the collisions, and methods that all reach that limit may still differ on the barrier. Tunnelling, other conformers and a weakly bound molecule's free gliding are left out, so the spread isn't the whole error. These are single steps on an ideal face, and not rates of growth.", "celsius": [150, 250, 350], "pressures_Pa": {"precursor": 10, "inhibitor": 100, "co-reactant": 100}}, "surfaces": {"Ru(0001)": {"is": "bare Ru(0001)", "work_function_eV": {"r²SCAN+rVV10": 5.15}}, "SiOCH": {"is": "methylated amorphous SiO₂ (a model of SiOCH), with 2.8 Si–CH₃ and 1.4 OH per nm²", "note": "This is one patch of 1.5 nm² of one glass, whose sites differ from each other and from other patches'. It has strained small rings, and hollows about 5 Å deep. Its methyls are all on top, where a real low-k film also has them inside, and often pores.", "slab's_band_edges_from_the_vacuum_eV": {"r²SCAN+rVV10": {"highest_filled": -7.73, "lowest_empty": -1.43}, "HSE06-D3(BJ)": {"highest_filled": -8.57, "lowest_empty": -1.24}}}}, "precursor_on_the_clean_surfaces": {"SiOCH": {"cell": "1.45 nm², 109 atoms before the gas, 1×1 k-points and 540 eV", "doubts": ["Some of these results are doubtful; see the notes after them."], "whole_molecule": {"held_by": "no bond or hydrogen bond, going by distances", "shortest_distances_Å": {"its Ru to the face's H": 2.81}, "bader_charge_of_the_bound_molecule_e": 0.04, "binding_energy_eV": {"r²SCAN+rVV10": -0.93, "rev-vdW-DF2": -0.79, "optB88-vdW": -1.23, "HSE06-D3(BJ)": -1.02, "ωB97M-V": -1.08, "spread": "0.44 eV (47%)"}, "vibrations": "calculated", "desorption": {"log10_prefactor_per_second_at_250_C": 19.1, "log10_rate_constant_per_second": {"r²SCAN+rVV10": [9.4, 11.3, 12.5], "rev-vdW-DF2": [11.0, 12.6, "at once"], "optB88-vdW": [5.9, 8.4, 10.1], "HSE06-D3(BJ)": [8.3, 10.4, 11.8], "ωB97M-V": [7.6, 9.8, 11.3], "spread": [5.1, 4.2, null]}}}, "fastest_reaction_by_r²SCAN+rVV10_at_250_C": {"equation": "O–H* + Ru(cymene)(chd) → O–Ru(cymene)(chd·H)*", "doubts": ["Some of these results are doubtful; see the notes after them."], "sort": "addition of the face's O–H to its chd ligand and its Ru", "lengths_at_its_top_Å": {"O–H, parting": 1.87, "H–C, forming": 1.14, "Ru–O, forming": 2.92}, "bader_charge_of_the_gas's_atoms_at_its_end_e": 0.72, "vibrations": "calculated", "log10_prefactor_per_second_at_250_C": 12.0, "notes_on_the_results": {"doubts": ["By r²SCAN+rVV10 at 250 °C its product mostly falls back, so its rate rests on the assumed further step, and would be higher if that is quicker."]}}, "other_reactions": [{"equation": "O–H* + Ru(cymene)(chd) → O–Ru(chd)(cymene·H)*", "notes_on_the_results": {"doubts": ["At 250 °C its product mostly falls back.", "A path with a saddle 0.11 eV lower was passed over, for its poorer product or its other stages."]}}, {"equation": "Ru(cymene)(chd) → Ru(cymene)* + chd", "doubts": ["Some of these results are doubtful; see the notes after them."], "r²SCAN+rVV10": {"reaction_energy_with_the_by_product_in_the_gas_eV": 3.01}, "notes_on_the_results": {"doubts": ["Its saddle is that of one stage of the reaction, and wasn't joined to the reactants and the product, so a higher one may lie on the way."]}}], "notes_on_the_results": {"doubts": ["D3's coefficients for Ru switch near these structures, by a step of about 0.13 eV for each such atom, so HSE06-D3(BJ)'s values are less sure."]}}}, "inhibitor_on_the_clean_surfaces": {"Ru(0001)": {"cell": "1.01 nm², 64 atoms before the gas, 3×3 k-points and 540 eV", "whole_molecule": {"held_by": "4 bonds between its C and the face's Ru, 2 bonds between its O and the face's Ru and 1 bond between its H and the face's Ru", "shortest_distances_Å": {"its C to the face's Ru": 2.18, "its O to the face's Ru": 2.11, "its H to the face's Ru": 1.83}, "its_most_stretched_bond": "C–H, by 9%", "bader_charge_of_the_bound_molecule_e": -0.6, "binding_energy_eV": {"r²SCAN+rVV10": -2.17, "rev-vdW-DF2": -1.67, "optB88-vdW": -1.52, "spread": "0.65 eV (30%)"}, "vibrations": "calculated", "desorption": {"log10_prefactor_per_second_at_250_C": 20.0, "log10_rate_constant_per_second": {"r²SCAN+rVV10": [-6.1, -1.1, 2.3], "rev-vdW-DF2": [-0.2, 3.7, 6.3], "optB88-vdW": [1.5, 5.1, 7.5], "spread": [7.6, 6.2, 5.2]}}}, "fastest_reaction_by_r²SCAN+rVV10_at_250_C": {"equation": "Hacac → C₅H₇O₂* + H*, by C–H scission", "doubts": ["Some of these results are doubtful; see the notes after them."], "sort": "scission of one of its C–H bonds", "lengths_at_its_top_Å": {"C–H, parting": 1.39}, "bader_charge_of_the_gas's_atoms_at_its_end_e": -1.01, "barrier_eV": {"r²SCAN+rVV10": 0.03, "rev-vdW-DF2": 0.03, "optB88-vdW": 0.06, "spread": "0.03 eV"}, "reaction_energy_eV": {"r²SCAN+rVV10": -3.0, "rev-vdW-DF2": -2.44, "optB88-vdW": -2.28, "spread": "0.72 eV (24%)"}, "vibrations": "calculated", "notes_on_the_results": {"doubts": ["Its reaction energy is that of a lower form of the product, to which no way was calculated."]}}, "log10_rate_of_the_fastest_reaction_per_site_per_second": {"r²SCAN+rVV10": [5.4, 5.4, 5.3], "rev-vdW-DF2": [5.4, 5.4, 5.3], "optB88-vdW": [5.4, 5.4, 5.3], "spread": [0.0, 0.0, 0.0]}, "other_reactions": [{"equation": "Hacac → acac* + H*, by O–H scission", "doubts": ["Some of these results are doubtful; see the notes after them."], "r²SCAN+rVV10": {"reaction_energy_eV": -2.68}, "notes_on_the_results": {"doubts": ["Its reaction energy is that of a lower form of the product, to which no way was calculated."]}}]}, "SiOCH": {"cell": "1.45 nm², 109 atoms before the gas, 1×1 k-points and 540 eV", "whole_molecule": {"held_by": "1 hydrogen bond between its O and the face's H", "shortest_distances_Å": {"its O to the face's H": 1.67}, "bader_charge_of_the_bound_molecule_e": 0.04, "binding_energy_eV": {"r²SCAN+rVV10": -0.84, "rev-vdW-DF2": -0.79, "optB88-vdW": -1.01, "HSE06-D3(BJ)": -0.89, "ωB97M-V": -0.87, "spread": "0.22 eV (26%)"}, "vibrations": "calculated", "desorption": {"log10_prefactor_per_second_at_250_C": 17.5, "log10_rate_constant_per_second": {"r²SCAN+rVV10": [8.8, 10.5, 11.6], "rev-vdW-DF2": [9.4, 11.0, 12.0], "optB88-vdW": [6.8, 8.9, 10.3], "HSE06-D3(BJ)": [8.2, 10.0, 11.2], "ωB97M-V": [8.5, 10.2, 11.4], "spread": [2.6, 2.1, 1.7]}}}, "fastest_reaction_by_r²SCAN+rVV10_at_250_C": {"equation": "OH* + Hacac → acac* + H₂O", "doubts": ["Its top is the highest structure on the lowest way through all that DFT's search calculated, and may be no true saddle.", "Some of these results are doubtful; see the notes after them."], "sort": "condensation of its O–H with the face's O–H group", "lengths_at_its_top_Å": {"O–H, parting": 2.33, "Si–O, parting": 2.37, "H–O, forming": 0.98, "Si–O, forming": 1.65}, "barrier_eV": {"r²SCAN+rVV10": 1.14, "rev-vdW-DF2": 1.24, "optB88-vdW": 1.19, "HSE06-D3(BJ)": 1.22, "ωB97M-V": 1.07, "spread": "0.17 eV (15%)"}, "reaction_energy_with_the_by_product_in_the_gas_eV": {"r²SCAN+rVV10": 0.31, "rev-vdW-DF2": 0.36, "optB88-vdW": 0.1, "HSE06-D3(BJ)": 0.22, "ωB97M-V": 0.09, "spread": "0.27 eV (87%)"}, "the_same_with_the_product_settled_to_a_lower_form_which_the_rates_do_not_use_eV": {"r²SCAN+rVV10": 0.0, "rev-vdW-DF2": 0.05, "optB88-vdW": -0.13, "HSE06-D3(BJ)": -0.03, "ωB97M-V": -0.12, "spread": "0.18 eV"}, "desorption_barrier_of_the_by_product_eV": {"r²SCAN+rVV10": 0.28, "rev-vdW-DF2": 0.21, "optB88-vdW": 0.26, "HSE06-D3(BJ)": 0.23, "ωB97M-V": 0.26, "spread": "0.07 eV (25%)"}, "vibrations": "calculated", "log10_prefactor_per_second_at_250_C": 11.7, "notes_on_the_results": {"doubts": ["An approximate top stands in for its transition state, so its rate is rough."]}}, "log10_rate_of_the_fastest_reaction_per_site_per_second": {"r²SCAN+rVV10": [-5.6, -4.7, -4.0], "rev-vdW-DF2": [-7.5, -6.2, -5.3], "optB88-vdW": [-4.3, -3.6, -3.1], "HSE06-D3(BJ)": [-6.1, -5.0, -4.3], "ωB97M-V": [-4.4, -3.7, -3.2], "spread": [3.2, 2.6, 2.2]}, "other_reactions": [{"equation": "Hacac → acac* + H*, by O–H scission, opening one of the face's Si–O bonds", "r²SCAN+rVV10": {"reaction_energy_eV": -1.02}, "notes_on_the_results": {"doubts": ["A path with a saddle 0.10 eV lower was passed over, for its poorer product or its other stages."]}}]}}, "inhibitor_layers": {"Ru(0001)": {"form": "a layer of C₅H₇O₂ from Hacac, held by C–Ru and O–Ru bonds (Hacac → C₅H₇O₂* + ½ H₂)", "molecules_in_the_cell": 4, "molecules_per_nm2": 2.5, "height_Å": 4.5, "bonds_to_the_face": {"C–Ru": {"for_each_molecule": 3.0, "mean_Å": 2.25}, "O–Ru": {"for_each_molecule": 1.8, "mean_Å": 2.17}}, "share_of_the_face_hidden_from_above": 0.89, "widest_opening_from_above_Å": 1.5, "widest_opening_with_one_missing_Å": 3.9, "energy_of_adding_the_first_eV": {"r²SCAN+rVV10": -2.35, "rev-vdW-DF2": -1.91, "optB88-vdW": -1.8, "spread": "0.55 eV (23%)"}}, "SiOCH": {"form": "a layer of C₅H₇O₂ from Hacac, held by O–Si bonds, in place of some of the face's OH (Hacac + OH* → C₅H₇O₂* + H₂O)", "doubts": ["Some of these results are doubtful; see the notes after them."], "molecules_in_the_cell": 1, "molecules_per_nm2": 0.7, "height_Å": 2.1, "bonds_to_the_face": {"O–Si": {"for_each_molecule": 2.0, "mean_Å": 1.8}}, "share_of_the_face_hidden_from_above": 0.25, "widest_opening_from_above_Å": 8.6, "face's_protons_left_in_the_cell": {"O–H": 1}, "energy_of_adding_the_first_eV": {"r²SCAN+rVV10": 0.0, "rev-vdW-DF2": 0.04, "optB88-vdW": -0.14, "HSE06-D3(BJ)": -0.03, "ωB97M-V": -0.12, "spread": "0.18 eV"}, "notes_on_the_results": {"doubts": ["By r²SCAN+rVV10 this form wouldn't be taken up in 100 s at 100 Pa and then stay for a second, between 100 and 300 °C, so the layer may not form.", "The layer that we call full hides 25% of the face, not counting the face's own groups, and has an opening 8.6 Å wide. Molecules in another form might fill that."]}}}, "precursor_on_a_full_layer": {"Ru(0001)": {"cell": "1.57 nm², with 156 atoms in the slab and its layer, 2×2 k-points and a cutoff of 540 eV", "whole_molecule": {"held_by": "no bond or hydrogen bond, going by distances", "shortest_distances_Å": {"its H to an inhibitor's O": 2.19}, "height_of_its_Ru_above_the_undisturbed_layer's_highest_heavy_atom_Å": 0.1, "bader_charge_of_the_bound_molecule_e": 0.01, "binding_energy_eV": {"r²SCAN+rVV10": -1.05, "rev-vdW-DF2": -0.89, "optB88-vdW": -1.23, "spread": "0.34 eV (32%)"}, "vibrations": "estimated", "desorption": {"log10_prefactor_per_second_at_250_C": 18.9, "log10_rate_constant_per_second": {"r²SCAN+rVV10": [7.8, 9.9, 11.3], "rev-vdW-DF2": [9.6, 11.4, 12.6], "optB88-vdW": [5.6, 8.2, 9.9], "spread": [4.0, 3.2, 2.7]}}}, "fastest_reaction_by_r²SCAN+rVV10_at_250_C": {"equation": "Ru(cymene)(chd) → C₁₆H₂₁Ru* + H*, by C–H scission, where the product has changes beyond this equation (1 C₁₀H₁₄ parted from the Ru)", "doubts": ["Some of these results are doubtful; see the notes after them."], "sort": "scission of one of its C–H bonds", "lengths_at_its_top_Å": {"C–H, parting": 1.61}, "barrier_eV": {"r²SCAN+rVV10": 2.09, "rev-vdW-DF2": 2.12, "optB88-vdW": 2.08, "spread": "0.04 eV (2%)"}, "top_eV": {"r²SCAN+rVV10": 1.04, "rev-vdW-DF2": 1.22, "optB88-vdW": 0.85, "spread": "0.37 eV (36%)"}, "reaction_energy_eV": {"r²SCAN+rVV10": -0.29, "rev-vdW-DF2": -0.13, "optB88-vdW": -0.63, "spread": "0.50 eV (172%)"}, "vibrations": "estimated", "log10_prefactor_per_second_at_250_C": 11.5, "notes_on_the_results": {"doubts": ["The search moved inhibitors by up to 5.0 Å across the face, and the energies include that. No barrier to those moves was calculated, so the layer may block more than this shows.", "Other bonds changed too, or an inhibitor was pushed up, and the energies include that."]}}, "log10_rate_of_the_fastest_reaction_per_site_per_second": {"r²SCAN+rVV10": [-14.0, -12.0, -10.7], "rev-vdW-DF2": [-16.2, -13.8, -12.1], "optB88-vdW": [-11.8, -10.2, -9.1], "spread": [4.4, 3.6, 3.0]}}, "SiOCH": "It wasn't calculated, since this layer isn't shown to stay at any of these temperatures, by any of the methods."}, "precursor_on_a_layer_with_one_molecule_missing": {"Ru(0001)": {"cell": "1.57 nm², with 142 atoms in the slab and its layer, 2×2 k-points and a cutoff of 540 eV", "not_searched": ["The products of scission of its Ru–chd bond didn't keep their bonds as DFT relaxed them."], "whole_molecule": {"held_by": "no bond or hydrogen bond, going by distances", "shortest_distances_Å": {"its H to the face's Ru": 2.68}, "height_of_its_Ru_above_the_undisturbed_layer's_highest_heavy_atom_Å": 2.7, "bader_charge_of_the_bound_molecule_e": -0.02, "binding_energy_eV": {"r²SCAN+rVV10": -1.05, "rev-vdW-DF2": -0.87, "optB88-vdW": -1.19, "spread": "0.32 eV (30%)"}, "vibrations": "estimated", "desorption": {"log10_prefactor_per_second_at_250_C": 18.9, "log10_rate_constant_per_second": {"r²SCAN+rVV10": [7.7, 9.9, 11.3], "rev-vdW-DF2": [9.8, 11.6, 12.8], "optB88-vdW": [6.1, 8.6, 10.2], "spread": [3.7, 3.0, 2.6]}}}, "fastest_reaction_by_r²SCAN+rVV10_at_250_C": {"equation": "Ru(cymene)(chd) → C₁₆H₂₁Ru* + H*, by C–H scission", "doubts": ["Some of these results are doubtful; see the notes after them."], "sort": "scission of one of its C–H bonds", "lengths_at_its_top_Å": {"C–H, parting": 1.61}, "barrier_eV": {"r²SCAN+rVV10": 0.87, "rev-vdW-DF2": 1.04, "optB88-vdW": 1.19, "spread": "0.32 eV (37%)"}, "top_eV": {"r²SCAN+rVV10": -0.18, "rev-vdW-DF2": 0.16, "optB88-vdW": 0.0, "spread": "0.34 eV (189%)"}, "reaction_energy_eV": {"r²SCAN+rVV10": -0.92, "rev-vdW-DF2": -0.49, "optB88-vdW": -0.68, "spread": "0.43 eV (47%)"}, "vibrations": "estimated", "log10_prefactor_per_second_at_250_C": 12.4, "notes_on_the_results": {"doubts": ["By r²SCAN+rVV10 at 250 °C its H could return within a second, so its rate holds only if that H is carried off.", "Other bonds changed too, or an inhibitor was pushed up, and the energies include that."]}}, "log10_rate_of_the_fastest_reaction_per_site_per_second": {"r²SCAN+rVV10": [1.1, 0.4, -0.1], "rev-vdW-DF2": [-2.9, -2.9, -2.8], "optB88-vdW": [-1.0, -1.4, -1.5], "spread": [4.0, 3.3, 2.7]}}, "SiOCH": "It wasn't calculated, since this layer isn't shown to stay at any of these temperatures, by any of the methods."}, "comparison": {"about": "These are calculated steps on ideal slabs, and no forecast of whether or where a film grows, even where the methods agree. A rule that we built on such steps called 22 of 50 published cases of selective deposition rightly (44%), where always saying “no selectivity” gets 25. What follows comes from the same states as the rates above. The precursor's uptake is how often an empty site gains it for at least a second. Where the bound molecule stays that long, every collision is assumed to count, less any that a calculated saddle before that state turns back. Otherwise it's the collisions times the chance of its likeliest reaction that leaves its central atom there. It has a range where a product can fall back or carry that atom off, or where the whole molecule, if it ignored its neighbours, would fill most sites but leaves within a second, as the further step that uses that state up takes a second or no time. Where r²SCAN+rVV10 has a by-product leave within that second, its calculated exit is the further step, and gives no range. By our own criterion the inhibitor stays where a lone molecule takes the layer's form within 100 s at 100 Pa, and then can't return to the gas within a second. A form that loses an H to a metal, or an acidic one to a bare metallic nitride's N or a metal's adsorbed O (whose hop to the metal is assumed), stays instead unless it's over 0.2 eV uphill in free energy, with that H adsorbed or gone as H₂ at 0.1 Pa, and always where we lack the H's energy. The layer is then taken to be complete, unless heat removes one of its molecules, or takes one over the top of a scission on a metal (other than a β hydrogen's), within a second, which may only thin it, and the precursor then has no rate. Nor has it where a form that wouldn't last crosses such a top, or loses one of two fragments other than H, sooner than it returns to the gas. Otherwise, where no form stays the surface is taken to be clean, though a few molecules may still break there, and where only another form does, whose layer wasn't calculated, the precursor has no rate. A layer is full by our own cut-off on what a further molecule gains, and a missing molecule's site is as it was before the inhibitor came. Further bonds, cross-links and reactions of a molecule's leftover ligands are left out, and only a few sorts of loss were searched. A form that has given off a by-product is assumed not to return, though on a hydroxylated oxide it might, by taking a neighbouring OH's proton.", "the_inhibitor's_fate": {"Ru(0001)": {"note": "These leave out its decomposition, which has no calculated rate.", "r²SCAN+rVV10": ["stays unless it decomposes", "stays unless it decomposes", "stays unless it decomposes"], "rev-vdW-DF2": ["stays unless it decomposes", "stays unless it decomposes", "stays but may not fill its layer"], "optB88-vdW": ["stays unless it decomposes", "stays unless it decomposes", "stays but may not fill its layer"]}, "SiOCH": {"r²SCAN+rVV10": ["reacts too slowly to stay", "reacts too slowly to stay", "reacts too slowly to stay"], "rev-vdW-DF2": ["reacts too slowly to stay", "reacts too slowly to stay", "reacts too slowly to stay"], "optB88-vdW": ["reacts too slowly to stay", "reacts too slowly to stay", "reacts too slowly to stay"], "HSE06-D3(BJ)": ["reacts too slowly to stay", "reacts too slowly to stay", "reacts too slowly to stay"], "ωB97M-V": ["reacts too slowly to stay", "reacts too slowly to stay", "reacts too slowly to stay"]}}, "log10_of_the_precursor's_uptake_on_Ru(0001)_over_that_on_SiOCH": {"without the inhibitor": {"r²SCAN+rVV10": ["8.4 to 13.7", "8.2 to 15.0", "8.0 to 15.8"], "rev-vdW-DF2": ["9.8 to 16.1", "9.3 to 16.9", "9.0 to 17.4"], "optB88-vdW": ["5.0 to 10.7", "5.4 to 12.5", "5.7 to 13.7"], "spread": [5.4, 4.4, 3.7]}}, "at_250_C": {"the inhibitor": "By r²SCAN+rVV10, on Ru(0001) the inhibitor stays unless it decomposes, and on SiOCH it reacts too slowly to stay. On Ru(0001) no rate is given for the layer's loss by heat or H₂. On SiOCH the inhibitor would react in about 10^4.7 s, so a longer dose or a slightly lower barrier would leave some of it. On SiOCH the inhibitor's own barrier is rough, as its top is no saddle. The film's own surface is like Ru(0001), so in this model further doses of the inhibitor would fare on the film as they do there.", "without the inhibitor": "By r²SCAN+rVV10, on Ru(0001) the precursor binds by 3.4 eV and stays, and is assumed to be taken up at every collision, which is an upper limit, as any barrier on its way in is left out. On Ru(0001) its bound state already has a bond far longer than in the gas, and so is partly reacted. On SiOCH the precursor is taken up by reacting (O–H* + Ru(cymene)(chd) → O–Ru(cymene)(chd·H)*), at under 10^-10 s⁻¹, or at about 10^-4 s⁻¹ if that product, which can fall back, is used up at once. On SiOCH that reaction may have an easier way than the one that is given, so the rate may be too low. Its calculated uptake is at least tenfold faster on Ru(0001) by all 3 methods."}}, "run_times": {"about": "Measured hours of all the calculations that this pair draws on, most of which other records share. A card is a GPU.", "programs": ["dft", "dft", "PET-MAD-S 1.6.0", "simple-dftd3 1.7"], "r²SCAN+rVV10": {"core_hours": 2042.67, "card_hours": 0.55}, "rev-vdW-DF2": {"core_hours": 225.15}, "optB88-vdW": {"core_hours": 251.14}, "HSE06-D3(BJ)": {"core_hours": 3.82, "card_hours": 0.1}, "ωB97M-V": {"core_hours": 13.4, "card_hours": 0.23}, "searches, and other runs": {"core_hours": 752.31, "card_hours": 0.33}}}